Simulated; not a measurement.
{"formula": "C8H12ClNO2", "space_group": "Cc", "property": "effective masses", "method": {"name": "r²SCAN+rVV10 without spin–orbit coupling or phonons, as the bare bands' conductivity masses, averaged over each edge's carriers at 300 K", "program": "The DFT code and BoltzTraP2 26.3.1"}, "notes": ["A carrier's mass is the harmonic mean over directions.", "The distance to the next band is the least at one k-point, among the states within 0.1 eV of the edge.", "Values are capped at 50 mₑ. A heavier mass is only rough, and the interpolation's noise can make it far too light.", "Coordinates of k are in the reciprocal axes of the conventional cell.", "The remaining notes are on the crystal's structure and ground state.", "In a crystal of molecules, the gap in r²SCAN+rVV10 was typically 35 to 45% narrower than by G₀W₀ in our tests."], "structure": {"cell": {"a": 7.502, "b": 17.66, "c": 6.873, "beta": 92.97}, "sites": [["C", "4a", 0, 0.0106, 0], ["C", "4a", 0.0171, 0.0674, 0.5111], ["C", "4a", 0.1475, 0.0551, 0.0512], ["C", "4a", 0.1765, 0.102, 0.5727], ["C", "4a", 0.3091, 0.0218, 0.1151], ["C", "4a", 0.3223, 0.0571, 0.6253], ["C", "4a", 0.4527, 0.1528, 0.159], ["C", "4a", 0.4658, 0.0685, 0.1771], ["H", "4a", 0.0799, 0.3207, 0.7012], ["H", "4a", 0.1341, 0.1161, 0.0441], ["H", "4a", 0.1547, 0.3065, 0.2798], ["H", "4a", 0.187, 0.1632, 0.5814], ["H", "4a", 0.2624, 0.415, 0.8865], ["H", "4a", 0.3265, 0.3181, 0.413], ["H", "4a", 0.3156, 0.3642, 0.097], ["H", "4a", 0.3493, 0.1743, 0.2511], ["H", "4a", 0.3738, 0.4638, 0.4521], ["H", "4a", 0.3975, 0.3397, 0.8762], ["H", "4a", 0.4476, 0.0827, 0.6763], ["H", "4a", 0.4133, 0.1691, 0.0093], ["O", "4a", 0.1022, 0.4625, 0.7452], ["O", "4a", 0.2514, 0.3427, 0.3107], ["N", "4a", 0.3633, 0.3853, 0.9642], ["Cl", "4a", 0.453, 0.2626, 0.6617]], "relaxed_in": "r²SCAN+rVV10", "starting_structure": "a measured one from the Crystallography Open Database"}, "values": {"electron_mass_mₑ": 5.9, "electron_masses_by_direction_mₑ": {"at 16° from c": 3.0, "at 16° from the normal to the bc plane": 5.8, "along b": "over 50"}, "electron_density_of_states_mass_mₑ": 6.7, "effective_density_of_conduction_states_at_300_K_per_cm3": 4.4e+20, "conduction_bottom_at": "zone-boundary point k = (0.5, 0.5, 0)", "distance_to_the_next_conduction_band_eV": 0.28, "hole_mass_mₑ": 5.4, "hole_masses_by_direction_mₑ": {"normal to the ab plane": 2.1, "along a": 23, "along b": 38}, "hole_density_of_states_mass_mₑ": 8.4, "effective_density_of_valence_states_at_300_K_per_cm3": 6.1e+20, "valence_top_at": "zone-boundary point k = (0.5, 0.5, 0)", "distance_to_the_next_valence_band_eV": 0.0}, "ground_state": {"method": "r²SCAN+rVV10", "program": "dft", "energy_above_hull_meV_per_atom": 142, "magnetic_order": "none"}, "notes_on_the_results": {"notes": ["Electrons, whose edge lies at the zone-boundary point k = (0.5, 0.5, 0): 2.96 mₑ at 16° from c, 5.85 at 16° from the normal to the bc plane and 1700 along b, with a harmonic mean of 5.88. Their density-of-states mass, with all bands and valleys, is 6.71 mₑ. At the edge's own wavevector, the next band lies 0.49 eV higher. Among the states within 0.1 eV of the edge, that vertical distance falls to about 0.28 eV.", "The remaining notes are on the crystal's structure and ground state.", "Its volume ends 7% smaller than in the measured structure from which it began. The calculation leaves out thermal and zero-point expansion."], "on_the_method": {"known_error": "We have no test on crystals of molecules or on bands as narrow as its electrons' and holes', whose masses depend strongly on the functional, and whose real carriers often hop as small polarons."}}, "run_times": {"this_property": ["r²SCAN+rVV10 single point with band energies, 6 runs (48 atoms, 24 k-points): from 9 s (bands at 1 k-point) to 88 s (bands at 320 k-points) on 16 vCPUs, summing to 5.7 min.", "BoltzTraP2, band interpolation and Boltzmann transport (48 atoms, 8 bands, 538 irreducible k-points): 6 s on 4 vCPUs (Intel Xeon).", "Together these used 91 vCPU-minutes."]}}